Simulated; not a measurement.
{"formula": "CsFeIO6", "space_group": "P312", "property": "orbital make-up of the electronic states", "method": {"name": "r²SCAN, with Löwdin's projections of the states", "program": "our DFT code", "known_error": "In our tests on 61 crystals, our DFT code and VASP agreed within 0.05 eV on a centre and 1 point on a share nine times in ten, but another choice of orbitals often changes a share by 10 to 60% of itself, and typically moves a centre by 0.1 eV, or by 0.3 for an early metal's d and 0.7 for a metal's p."}, "notes": ["Our DFT code projects the states on free atoms' orbitals, made orthogonal by Löwdin's method, and our own script averages over energy, so counts and shares are approximate.", "The values leave out spin–orbit coupling.", "The remaining notes are on the crystal's structure and ground state.", "r²SCAN can choose the wrong magnetic order, or give one to a crystal that really has none."], "caution": "The crystal's structure or ground state is in some doubt; see the notes after the results.", "values": {"filled_shells": null, "shares_of_the_band_edges_percent": null}, "structure": {"cell": {"a": 5.064, "c": 6.829}, "sites": [["Cs", "1a", 0, 0, 0], ["Fe", "1d", "1/3", "2/3", 0.5], ["I", "1f", "2/3", "1/3", 0.5], ["O", "6l", 0.3882, 0.0021, 0.6571]], "relaxed_in": "r²SCAN", "starting_structure": "a calculated one from the Alexandria database"}, "ground_state": {"method": "r²SCAN", "program": "our DFT code", "energy_above_hull_meV_per_atom": 39, "magnetic_order": "antiferromagnetic"}, "notes_on_the_results": {"notes": ["A run for this analysis departs from the ground state's: a moment differs by 1.40 μB and the gap between the same k-points is 0.77 eV in place of 0.17. So one of the two isn't converged, or they are in different states. For that reason its figures, which follow, don't count as the crystal's values. Filled states per atom, of the shells that this analysis covers, with their centre, and in brackets their mean energies around the 10% and the 90% mark: Cs 5p, 6.0 electrons at −6.79 eV (−7.35 to −5.67); Fe 3d, 5.9 electrons at −3.46 eV (−6.13 to −0.64); I 5p, 1.4 electrons at −7.20 eV (−7.66 to −4.90); O 2p, 4.9 electrons at −3.60 eV (−6.98 to −1.79). Energies are from the valence-band top, and states are counted down to −12 eV, or −17 for Cs 5p. A shell may have gaps between its marks, and a little weight in a distant band can pull either one far out. The highest energy at which Cs 5p holds most of the states is −6.47 eV, with no empty range between that and the next filled states.", "A run for this analysis departs from the ground state's: a moment differs by 1.40 μB and the gap between the same k-points is 0.77 eV in place of 0.17. So one of the two isn't converged, or they are in different states. For that reason its figures, which follow, don't count as the crystal's values. States within 0.3 eV of the valence-band top: 71% Fe 3d, 26% O 2p and 1% I 5p. The highest filled state itself is 71% Fe 3d, 26% O 2p and 1% I 5p. States within 0.3 eV of the conduction-band bottom: 71% Fe 3d, 25% O 2p, 1% I 5p and 3% in other orbitals. The lowest empty state itself is 58% Fe 3d, 36% O 2p, 2% I 5p and 5% in other orbitals. The analysis covers only Fe 3d, I 5p and O 2p, so any other shell, such as the s of Cs and Fe, counts among the other orbitals, however large its part.", "The remaining notes are on the crystal's structure and ground state.", "In its magnetic order, a distortion strains the crystal by up to 1.0% and shifts atoms by up to 0.08 Å, which is averaged out in the structure that is given.", "The ground state's band edges weren't searched for again with spin–orbit coupling, so its gap with that may be too wide.", "Without a U, the gap in r²SCAN of a compound with moments on an open d shell can be several times too narrow."]}, "run_times": {"this_property": ["Our DFT code, r²SCAN single point with density of states, 2 runs (36 atoms, 352-point k-mesh for the density of states, spin-polarised): 30 min (90 k-points) and 44 min (144 k-points) on 16 vCPUs (Intel Xeon)."]}}